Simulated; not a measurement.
{"formula": "Sr3Ga3SbSi2O14", "space_group": "P321", "property": "surface energy and band edges", "of": {"face": "(1 0 -1 0)", "termination": "O, with Sr at 0.68 Å beneath it as cut"}, "method": {"name": "r²SCAN on a slab, with HSE06 for the band edges that are marked so", "program": "dft", "known_error": "In our tests on ten faces, ionisation energies were on average 0.4 eV off in HSE06 and 0.8 in r²SCAN, and up to 1.1 and 1.7 too low (MgO), and seven faces' affinities 0.3 and 0.4 eV off on average, and up to 0.9 and 1.2; the surface energy is untested."}, "notes": ["The band edges are the crystal's own, and leave out the face's states in the gap.", "The cut isn't flat, but goes round some atoms.", "The cut breaks 14.2 Sr–O (2.56 to 2.92 Å) and 4.7 Ga–O (1.86 Å) bonds per nm², for the two new faces together.", "The slab is bare and stoichiometric. A learned potential (PET-OMat) chose its cut and starting positions, from which r²SCAN relaxed it, with its middle held. A reconstruction may have been missed.", "The values leave out spin–orbit coupling.", "The remaining notes are on the crystal's structure and ground state.", "The gap in r²SCAN is typically 20 to 30% too narrow, by our tests."], "caution": "Some of these results are doubtful; see the notes after them.", "structure": {"cell": {"a": 8.286, "c": 5.091}, "sites": [["Sr", "3e", 0.4324, 0, 0], ["Ga", "3f", 0.7493, 0, 0.5], ["Sb", "1a", 0, 0, 0], ["Si", "2d", "1/3", "2/3", 0.4674], ["O", "2d", "1/3", "2/3", 0.7812], ["O", "6g", 0.094, 0.2223, 0.7711], ["O", "6g", 0.1681, 0.6952, 0.3348]], "relaxed_in": "r²SCAN", "starting_structure": "a calculated one from the Materials Cloud three-dimensional crystals database, as copied in the data set Massive Atomic Diversity", "slab": {"atoms": 69, "thickness_A": 21.5, "surface_cell": {"a": 5.09, "b": 8.29, "gamma": 90.0}}}, "values": {"surface_energy_J_per_m2": 1.09, "ionisation_energy_eV": 7.45, "electron_affinity_eV": 3.06, "ionisation_energy_hse06_eV": 8.3, "electron_affinity_hse06_eV": 2.78, "gap_at_face_eV": 3.05, "filled_surface_states_above_valence_top_eV": 1.34, "tensile_surface_stress_averaged_over_directions_N_per_m": -0.7, "outer_atoms_move_out_from_slab_middle_A": {"O": -0.13}}, "ground_state": {"method": "r²SCAN", "program": "dft", "energy_above_hull_meV_per_atom": 0, "magnetic_order": "none"}, "notes_on_the_results": {"notes": ["Relaxing forms new Ga–O bonds of 2.04 Å in place of severed ones.", "The surface stress isn't converged with thickness: a thinner slab gives -0.4 N/m."]}, "run_times": {"this_property": ["The learned potential PET-OMat, first guess at the structure, which DFT may not use (23 atoms): 8 s on 4 vCPUs (AMD EPYC).", "The learned potential PET-OMat, screening and relaxations of candidate slabs, 5 runs (at most 128 atoms): from 1.9 min (1 face) to 9.5 min (13 faces) on 16 vCPUs, summing to 20 min.", "r²SCAN relaxation in a fixed cell, 5 runs (cell with vacuum): from 44 s (46 atoms, 8 k-points, 9 steps) to 5.1 min (115 atoms, 24 k-points, 8 steps) on 16 vCPUs (AMD EPYC), summing to 9.8 min.", "r²SCAN single point, 21 runs: from 26 s (46 atoms, 12 k-points, cell with vacuum) to 10 min (138 atoms, 36 k-points, cell with vacuum) on 16 vCPUs (AMD EPYC), summing to 70 min.", "r²SCAN single point, 6 runs: from 18 s (23 atoms, 48 k-points) to 48 s (46 atoms, 6 k-points, cell with vacuum) on 4 vCPUs (AMD EPYC), summing to 3.5 min.", "r²SCAN single point with band energies (69 atoms, 12 k-points, bands at 22 k-points, cell with vacuum): 3.2 min on 16 vCPUs (AMD EPYC).", "r²SCAN single point with band energies (23 atoms, 36 k-points, bands at 1 k-point): 22 s on 4 vCPUs (AMD EPYC).", "HSE06 single point with band energies (23 atoms, 36 k-points, bands at 2 k-points): 54 s on 16 vCPUs (AMD EPYC).", "HSE06 single point (46 atoms, 6 k-points, cell with vacuum): 11 min on 16 vCPUs (AMD EPYC).", "HSE06 single point (69 atoms, 8 k-points, cell with vacuum): 59 min on 32 vCPUs (AMD EPYC).", "Together these used 62 vCPU-hours.", "These runs were for 7 cuts of its faces together."]}}